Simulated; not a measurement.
{"film": "amorphous Ga₂O₃", "defect": "an oxygen vacancy", "method": "Plane-wave PAW DFT in VASP 6.6.1, with the potentials In_d, Ga_d_GW, Zn, O and H, at 450 eV, in a periodic amorphous cell of about 72 metal atoms, made self-consistent at the one k-point (¼, ¼, ¼). Each run begins with a rough one in PBEsol, which in a charged cell gives a BRMIX warning, as it starts from neutral atoms. Every run is a single point at a structure that r²SCAN relaxed in our DFT code, in a cell that a learned potential had quenched. A defect's structure is a minimum from a search about one site. It needn't be the lowest there, nor its charge the stable one. The cell has one defect for about 100 O, and a uniform background cancels any charge. Its O are matched to the perfect film's by the least movement, which also names any vacant site, and a distance from the defect is from the nearest of that site and its H. r²SCAN and LAK are meta-GGAs, and HSE06 is a screened hybrid. A quadrupole coupling, as NMR sees it, is C_Q = eQV_zz/h, where V_zz is the largest principal value in size of the electric field gradient at the nucleus, with the atoms at rest and no spin. η is that tensor's asymmetry, from 0 to 1, and near 1 the sign of C_Q means little. Q is 2.85783 for ²H, −25.58 for ¹⁷O, 772 for ¹¹⁵In, 107 for ⁷¹Ga and 122 for ⁶⁷Zn, in mb (Pyykkö, Mol. Phys. 116, 1328, 2018), the last good to 8%. The cores are frozen, so their polarisation is left out. The atoms described are any H, any hydroxyl's O, the nearest metal to any H on metal and, where electrons are trapped, the nearby metal or pair of metals whose spheres gain most s electrons in r²SCAN. Beside an H, those must also match the metals that hold the electrons in our DFT code. If that leaves no O or no metal, the most changed one is added, which is that within 4 Å whose 1s level the defect moves most, up or down. In, Ga and Zn count as bonded to O within 2.65, 2.35 and 2.5 Å, and to H within 2.45, 2.2 and 2.25, and H to O within 1.3.", "film's_making": "The film is modelled by 8 cubic, periodic and stoichiometric cells of 180 atoms, with no surface and no hydrogen of their own. A learned potential cooled each from a melt, at 10 K/ps from 1,900 to 700 K, at no pressure. r²SCAN relaxed the cells to zero pressure, though a cube keeps a shear stress of about 1 GPa, and aged them: it put a vacancy (neutral, and +2) or a proton at each O, or a hydride beside each metal atom, relaxed, undid that and relaxed again, and kept any form that was over 0.04 eV lower with no O–O or metal–metal bond. A wider search can still find lower ones. A sputtered or ALD film isn't made so, and its structure may differ.", "known_errors": "Against PySCF's r²SCAN with all electrons in 11 small molecules, the gradients at In, Ga and Zn were on average 10 to 12% too small with the usual potentials, and 2 to 4% with semicore ones, which free the next s and p shells. With either they were about 4% too small at O, and 3% too large at H. In four cells of amorphous InGaZnO₄, semicore potentials raised In's by 10%, Ga's by 9% and Zn's by 4%. No value here is corrected for that. In five defects' cells with the usual potentials, a cutoff of 600 eV or four k-points moved an element's in r²SCAN by under 1% on average. No larger cell was tried, and no second code has repeated a film.", "lab_check": "Against seven measured couplings of Zn, Ga and O in crystalline oxides and hydroxides, r²SCAN's median miss was 20%, which misses our bar of 15%, LAK's 20% and HSE06's 18%. r²SCAN's were 20 to 26% too small at three Ga, 43% at the one Zn, and up to 17% too large at three O. With semicore potentials, which we tried afterwards, its median miss was 18%. We found none at In or H, or in a film.", "series": "Quadrupole couplings: oxygen vacancies in amorphous Ga₂O₃", "cell": {"name": "cell 7, site 75", "atoms_with_no_defect": "Ga72 O108", "side_Å": 12.8, "film's_density_g/cm³": 5.26}, "charge": "+2", "metals_about_the_vacant_site_in_the_perfect_film": "Ga2", "atoms_within_4_Å_of_the_defect_or_described_below,_by_their_numbers_in_this_cell,_xyz_in_Å": "the vacant site: 0.00 0.00 0.00; O 72: -0.34 -1.59 1.88; Ga 36: -0.07 -1.18 -2.23; O 156: -0.85 -2.38 -0.99; O 95: -0.83 0.48 -2.57; O 155: 1.73 -1.03 -1.93; Ga 26: 2.70 -1.08 -0.35; O 160: 0.84 1.28 2.68; O 128: -1.58 2.43 1.10; Ga 33: -0.93 1.60 2.55; O 78: 3.08 0.56 0.41; O 148: 1.87 -2.60 0.23; O 140: -3.17 -0.76 -0.74; Ga 15: 1.25 -2.42 1.98; Ga 68: -2.59 -2.46 -0.33; O 83: 2.38 -1.03 2.52; Ga 55: 0.44 -3.61 -0.43; O 119: -2.17 0.28 2.97; Ga 52: -2.72 0.37 -2.50; Ga 67: 2.99 2.26 -0.41; Ga 54: -1.16 -1.22 3.39; O 103: 1.92 3.20 0.79; Ga 29: -3.23 2.27 0.40", "about_this_form": ["The film doesn't go back once this defect is undone, so its changes include a lasting rearrangement."], "nuclei": [{"nucleus": "¹⁷O of atom 155", "is": "the most changed O within 4 Å", "neighbours_(and_how_many_O_each_metal_has)": "Ga at 1.83 Å (4 O), Ga at 1.85 Å (4 O), Ga at 1.86 Å (5 O)", "from_the_defect_Å": 2.79, "in_the_perfect_film": "Ga at 1.82 Å (5 O), Ga at 1.82 Å (4 O), Ga at 1.93 Å (5 O)", "moved_from_there_Å": 0.17, "in_the_perfect_film_in_r²SCAN": {"C_Q_MHz": 6.16, "η": 0.46}, "C_Q_MHz": {"r²SCAN": 6.53, "LAK": 6.13, "HSE06": 6.72}, "η": {"r²SCAN": 0.36, "LAK": 0.35, "HSE06": 0.37}}, {"nucleus": "⁷¹Ga of atom 26", "is": "the most changed metal within 4 Å", "neighbours": "O at 1.82, 1.85, 1.85 and 1.91 Å; nearest metal Ga at 2.87 Å", "from_the_defect_Å": 2.93, "in_the_perfect_film": "O at 1.83, 1.86, 1.86, 1.93 and 2.29 Å; nearest metal Ga at 2.88 Å", "moved_from_there_Å": 1.15, "in_the_perfect_film_in_r²SCAN": {"C_Q_MHz": 18.3, "η": 0.49}, "C_Q_MHz": {"r²SCAN": 26.6, "LAK": 26.7, "HSE06": 27.3}, "η": {"r²SCAN": 0.76, "LAK": 0.76, "HSE06": 0.77}}], "other_atoms_within_4_Å": {"columns": "the atom (and its neighbours), its distance from the defect in Å, C_Q in MHz in the perfect film in r²SCAN, the same here in r²SCAN, LAK and HSE06, and η here in r²SCAN", "rows": ["O 72 (Ga2, was Ga3) 2.49 5.31 5.52 5.27 5.66 0.48", "Ga 36 (4 O) 2.53 15.6 12.6 12.4 12.8 0.85", "O 156 (Ga3) 2.72 6.92 6.99 6.56 7.18 0.14", "O 95 (Ga3) 2.75 7.38 6.75 6.34 6.92 0.17", "O 160 (Ga3) 3.09 6.11 5.80 5.44 5.93 0.47", "O 128 (Ga2, was Ga3) 3.11 4.38 -5.09 -4.74 -5.31 0.69", "Ga 33 (4 O) 3.15 24.8 24.8 24.9 25.7 0.84", "O 78 (Ga3) 3.16 6.46 6.97 6.63 7.14 0.29", "O 148 (Ga3) 3.21 3.66 4.15 3.84 4.34 0.83", "O 140 (Ga3) 3.34 5.71 5.72 5.36 5.90 0.31", "Ga 15 (5 O) 3.37 15.8 -20.7 -20.8 -21.6 0.30", "Ga 68 (4 O) 3.58 -11.0 -16.8 -16.8 -17.6 0.67", "O 83 (Ga3, was Ga4) 3.62 3.99 6.45 6.15 6.58 0.36", "Ga 55 (4 O) 3.66 15.2 14.8 14.8 15.3 0.82", "O 119 (Ga3) 3.69 3.55 4.26 3.97 4.41 0.31", "Ga 52 (5 O) 3.72 13.3 -19.1 -19.3 -19.6 0.92", "Ga 67 (4 O) 3.77 -19.1 -17.9 -18.0 -18.7 0.25", "Ga 54 (4 O) 3.78 13.5 -17.5 -17.4 -18.4 0.35", "O 103 (Ga3) 3.81 5.53 6.13 5.71 6.35 0.18", "Ga 29 (4 O) 3.97 -17.2 -12.0 -12.0 -12.6 0.85"]}, "run_times": ["r²SCAN ground state, with core levels and field gradients, in VASP, 2 runs (179 to 180 atoms): 660 to 1,113 s each on 16 vCPUs (AMD EPYC).", "LAK ground state, with core levels and field gradients, in VASP (179 atoms): 847 s on 16 vCPUs (Intel Xeon).", "HSE06 ground state, with core levels and field gradients, in VASP (179 atoms): 4,314 s on 16 vCPUs (AMD EPYC)."]}